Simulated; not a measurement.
{"formula": "TaMn4Pt", "space_group": "F-43m", "property": "a calculation that gave no result", "of": {"calculation": "magnetocrystalline anisotropy", "settings": {"functional": "r2SCAN", "self-consistent": false}}, "method": {"name": "magnetocrystalline anisotropy, for the crystal as relaxed in r²SCAN", "program": "dft"}, "notes": ["The remaining notes are on the crystal's structure and ground state.", "r²SCAN can give a metal moments that are too large, or that the real one lacks, and can choose the wrong order."], "caution": "The crystal's structure or ground state is in some doubt; see the notes after the results.", "structure": {"cell": {"a": 6.901}, "sites": [["Ta", "4a", 0, 0, 0], ["Mn", "16e", 0.6235, 0.6235, 0.6235], ["Pt", "4c", 0.25, 0.25, 0.25]], "relaxed_in": "r²SCAN", "starting_structure": "a calculated one from the Alexandria database"}, "ground_state": {"method": "r²SCAN", "program": "dft", "energy_above_hull_meV_per_atom": 220, "magnetic_order": "antiferromagnetic"}, "notes_on_the_results": {"notes": ["The anisotropy is not settled, since the spins' response to spin–orbit coupling comes out unstable. An unstable response may be the method's fault, or the calculated collinear order may be no minimum.", "The remaining notes are on the crystal's structure and ground state.", "In its magnetic order, a distortion strains the crystal by up to 0.8% and shifts atoms by up to 0.04 Å, which is averaged out in the structure that is given."]}, "run_times": {"this_calculation": ["r²SCAN single point with force-theorem magnetic anisotropy, stopped by an error, 3 runs (12 atoms, 256 k-points, spin-polarised): 90 s to 1.7 min each on 16 vCPUs, summing to 4.8 min."]}}